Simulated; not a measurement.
{"title": "On α-AlF₃(01-12) with one added AlF₃ unit, one Al atom takes 2 N₂H₄", "sort": "ligand addition", "process": "A model of a step in thermal atomic layer etching. Materials and reagents are varied systematically, so this pair needn't be a known or workable etch.", "surface": "α-AlF₃(01-12) with one added AlF₃ unit. The reacting atom is the added Al. It starts with 5 F as neighbours, of which 1 F is terminal.", "notation": "Each energy is that of its equation's right side less the left, so it's negative where energy is released. What isn't in square brackets is a gas.", "series": [{"series": "On fluorides and fluorinated surfaces, a metal atom takes 2 N₂H₄", "what_changes": "the surface", "here": "α-AlF₃(01-12) with one added AlF₃ unit"}, {"series": "On surfaces of AlF₃, a metal atom takes 2 N₂H₄", "what_changes": "the face or the site", "here": "α-AlF₃(01-12) with one added AlF₃ unit"}, {"series": "On α-AlF₃(01-12) with one added AlF₃ unit, one Al atom takes 2 of a neutral base", "what_changes": "the ligand", "here": "N₂H₄"}, {"series": "On α-AlF₃(01-12) with one added AlF₃ unit, one Al atom takes one N₂H₄ after another", "what_changes": "their number", "here": 2}], "method": {"slab": "The slab was cut from the crystal, at r²SCAN+rVV10's lattice, as a stoichiometric and nonpolar one whose ending the learned potential PET-MAD chose. Both its sides were relaxed in r²SCAN+rVV10 before its lowest atoms were held. One formula unit was then put on top, in the lowest place that the potential found, as a model of a rough surface. For this record DFT relaxed all but the 56 held atoms of the slab's 196 (Al₄₉F₁₄₇), in a periodic cell of 13.87 by 13.87 Å at 88° (1.92 nm²) that is 32.5 Å high.", "dft": "Plane-wave PAW DFT in our DFT code, with a cutoff of 570 eV (around which the plane waves fade out), the Γ point alone, Gaussian smearing of 0.02 eV and a dipole correction. Each gas is one molecule in a box, at the same cutoff. Structures were converged on r²SCAN+rVV10's own forces, to 0.03 eV/Å unless a doubt says otherwise, by our optimiser, in which a learned potential only chooses the next point. Each energy is then a single point with a search for lower electronic states, magnetic ones included. The values in HSE06-D3(BJ), rev-vdW-DF2, RPBE and ωB97M-V are such single points on r²SCAN+rVV10's structures, and not those methods' own minima or saddles. RPBE has no dispersion term, so can put a state that dispersion binds, as it does a large adsorbed molecule, far too high.", "search": "Each changed surface was searched with the potential PET-MAD-S 1.6, learned from r²SCAN without spin, with D3(BJ) added, in 288 to 480 relaxations from random starts, short hot dynamics, ligands placed anew and hops of anions. Only forms in which every ligand is whole and bonded to the reacting atom, and no other metal atom has moved by over 1.6 Å, were counted. Those counts include a deeper search, from new starts and with more moves of anions, for the surface with 2 N₂H₄ on its Al atom and the surface without its Al atom and 3 F. The vacancy was also searched without the limit on moves, which gained 0.1 eV at most. Molecules' shapes and spins were searched with the learned potential OrbMol-v2. DFT relaxed the lowest one or few of each, and its own lowest is given. A lower form may exist.", "crystal": "The bulk crystal is AlF₃ in the space group R-3c, relaxed in r²SCAN+rVV10, with a 5×5×5 mesh of k-points."}, "known_errors": ["This sort of step hasn't been checked against measurements on surfaces.", "A search with twice the effort and another seed led DFT to a form of one of the changed surfaces over 0.1 eV lower in 11 of 46 repeated cases (by up to 1.33 eV). Those repeats were made without any deeper search. On halides, slabs with 1.5 to 2.1 times the atoms changed 12 cases' energies by 0.076 eV on average (2.1% of their mean size), and by at most 0.22. VASP, on the same structures and where it found the same total moments, changed 26 cases' energies by 0.035 eV on average (1.3% of their mean size), and by at most 0.18. A finer k-mesh changed 24 cases' energies by 0.007 eV on average (0.2% of their mean size), and by at most 0.08.", "With two or more ligands on the atom, one search alone can miss a far lower form. ", "Molecules and crystals passed our check of the changes between like cases, against measured or tabulated enthalpies, which include the vibrations that these energies lack. r²SCAN+rVV10's mean errors, with their shares of the enthalpies' mean size, were 0.17 eV (5%) for 19 sublimations of halides, 0.10 eV (9%) for 13 gaseous dimers and adducts, 0.31 eV (33%) for 9 gas reactions that each exchange two to four F for Cl (half of it from InF₃ alone) and 0.33 eV (35%) for 4 reactions that form gaseous acetylacetonates. In the first two groups its values mostly lie above the enthalpies. On r²SCAN+rVV10's structures the four shares were 4, 8, 50 and 52% in HSE06-D3(BJ); 11, 10, 39 and 46% in rev-vdW-DF2; 43, 42, 41 and 53% in RPBE; 4, 5, 35 and 24% in ωB97M-V.", "Energies are electronic ones, extrapolated to no smearing, with no zero-point, thermal or entropy terms and no spin–orbit coupling. They hold for this slab and coverage, and the slab's size wasn't varied for this case.", "These are differences between minima. No barrier was calculated, nor any decomposition of the ligands, and each gas is the one written molecule, though some would condense or form larger ones."], "values": [{"quantity": "energy to take up the last ligand", "definition": "[the surface with 1 N₂H₄ on its Al atom] + N₂H₄ → [the surface with 2 N₂H₄ on its Al atom]", "eV": {"r²SCAN+rVV10": -1.91, "HSE06-D3(BJ)": -1.91, "rev-vdW-DF2": -1.8, "RPBE": -1.41, "ωB97M-V": -1.84}, "agreement": "The 4 methods with dispersion agree on the sign, and span 0.11 eV, or 6% of r²SCAN+rVV10's value. RPBE, without dispersion, has the same sign as r²SCAN+rVV10."}, {"quantity": "energy for the atom to leave with its ligands", "definition": "[the surface with 2 N₂H₄ on its Al atom] → [the surface without its Al atom and 3 F] + AlF₃(N₂H₄)₂", "eV": {"r²SCAN+rVV10": 4.65, "HSE06-D3(BJ)": 4.31, "rev-vdW-DF2": 4.05, "RPBE": 2.26, "ωB97M-V": 4.48}, "agreement": "The 4 methods with dispersion agree on the sign, and span 0.60 eV, or 13% of r²SCAN+rVV10's value. RPBE, without dispersion, has the same sign as r²SCAN+rVV10."}, {"quantity": "energy for the atom to leave as its plain halide", "definition": "[the starting surface] → [the surface without its Al atom and 3 F] + AlF₃", "eV": {"r²SCAN+rVV10": 3.51, "HSE06-D3(BJ)": 3.19, "rev-vdW-DF2": 2.85, "RPBE": 1.82, "ωB97M-V": 3.32}, "agreement": "The 4 methods with dispersion agree on the sign, and span 0.66 eV, or 19% of r²SCAN+rVV10's value. RPBE, without dispersion, has the same sign as r²SCAN+rVV10."}, {"quantity": "energy of the whole removal from this site", "definition": "[the starting surface] + 2 N₂H₄ → [the surface without its Al atom and 3 F] + AlF₃(N₂H₄)₂", "eV": {"r²SCAN+rVV10": 0.48, "HSE06-D3(BJ)": 0.38, "rev-vdW-DF2": 0.16, "RPBE": -0.3, "ωB97M-V": 0.47}, "agreement": "The 4 methods with dispersion agree on the sign, and span 0.32 eV, or 67% of r²SCAN+rVV10's value. RPBE, without dispersion, has the opposite sign to r²SCAN+rVV10."}, {"quantity": "energy of the whole removal from the bulk crystal", "definition": "[one Al atom's share of the bulk crystal] + 2 N₂H₄ → AlF₃(N₂H₄)₂", "eV": {"r²SCAN+rVV10": 0.4, "HSE06-D3(BJ)": 0.32, "rev-vdW-DF2": 0.14, "RPBE": -0.3, "ωB97M-V": 0.41}, "agreement": "The 4 methods with dispersion agree on the sign, and span 0.27 eV, or 67% of r²SCAN+rVV10's value. RPBE, without dispersion, has the opposite sign to r²SCAN+rVV10."}], "notes": ["In the search for the surface with 1 N₂H₄ on its Al atom, the learned potential met a form 0.36 eV below its own lowest, in which a ligand was no longer bonded to the reacting atom, and which DFT didn't calculate. That form was passed over, so the state may be metastable.", "With 1 N₂H₄, the Al atom has moved 3.1 Å from its site.", "In the search for the surface with 2 N₂H₄ on its Al atom, the learned potential met a form 0.42 eV below its own lowest, in which a ligand was no longer bonded to the reacting atom, and which DFT didn't calculate. That form was passed over, so the state may be metastable."], "states": {"about": "All of these are r²SCAN+rVV10's, unless a key names another method. An atom's number is its place in the cell, and a bonded neighbour is any atom within about 1.3 times the sum of the covalent radii. A slab's gap and edges are those of the whole thin slab at its k-points, surface states and underside included, so they aren't the material's own. Where a molecule has no bound empty level, its LUMO is a state of its box. The dipole is the whole cell's, and is positive where its positive end is on top. Numbers differ from state to state. Positions are those of the reacting atom, its ligands and their bonded neighbours, or of the atoms around a vacancy, with the vacuum along +z.", "each": [{"state": "the starting surface", "formula": "Al₄₉F₁₄₇", "bonded_neighbours_Å": {"Al193": "F195 1.63, F181 1.83, F196 1.84, F194 1.84, F183 1.85"}, "bonds_that_tie_it_to_the_surface_Å": {"Al193": [1.83, 1.84, 1.84, 1.85]}, "bader_charges_e": {"Al193": 2.64}, "gap_eV": {"r²SCAN+rVV10": 6.67, "HSE06-D3(BJ)": 8.11}, "band_edges_from_the_vacuum_eV": {"r²SCAN+rVV10": {"highest_filled": -9.94, "lowest_empty": -3.27}, "HSE06-D3(BJ)": {"highest_filled": -11.13, "lowest_empty": -3.02}}, "dipole_e_Å": 0.18, "positions_Å": "F181 3.50 0.83 16.38; F183 1.04 3.36 16.57; Al193 2.30 2.06 16.99; F194 1.07 0.82 16.41; F195 2.34 2.02 18.61; F196 3.59 3.25 16.41"}, {"state": "the surface with 1 N₂H₄ on its Al atom", "formula": "Al₄₉N₂H₄F₁₄₇", "other_starts_relaxed_by_dft_lie_higher_by_eV": [0.15, 0.16, 0.33], "bonded_neighbours_Å": {"Al193": "F195 1.65, F194 1.76, F181 1.86, F184 1.86, N197 2.07"}, "bonds_that_tie_it_to_the_surface_Å": {"Al193": [1.76, 1.86, 1.86]}, "ligands'_bonds_to_metal_atoms_Å": ["N₂H₄: N197–Al193 2.07, N198–Al42 2.02"], "rise_from_its_starting_place_Å": 0.07, "bader_charges_e": {"Al193": 2.62, "N197": -0.86, "sum over the ligands": 0.06}, "gap_eV": {"r²SCAN+rVV10": 5.99, "HSE06-D3(BJ)": 7.36}, "dipole_e_Å": 1.08}, {"state": "the surface with 2 N₂H₄ on its Al atom", "formula": "Al₄₉N₄H₈F₁₄₇", "other_starts_relaxed_by_dft_lie_higher_by_eV": [0.0, 0.41, 0.64], "bonded_neighbours_Å": {"Al193": "F195 1.66, F194 1.74, F181 1.75, N203 1.98, N197 2.38"}, "bonds_that_tie_it_to_the_surface_Å": {"Al193": [1.74, 1.75]}, "ligands'_bonds_to_metal_atoms_Å": ["N₂H₄: N197–Al193 2.38, N198–Al42 2.04", "N₂H₄: N203–Al193 1.98"], "rise_from_its_starting_place_Å": 0.52, "bader_charges_e": {"Al193": 2.6, "N197": -0.83, "N203": -0.99, "sum over the ligands": 0.11}, "gap_eV": {"r²SCAN+rVV10": 5.37, "HSE06-D3(BJ)": 6.48}, "band_edges_from_the_vacuum_eV": {"r²SCAN+rVV10": {"highest_filled": -7.36, "lowest_empty": -2.0}, "HSE06-D3(BJ)": {"highest_filled": -8.25, "lowest_empty": -1.76}}, "dipole_e_Å": 1.55, "positions_Å": "Al42 3.73 -3.06 14.64; F181 3.71 0.51 16.45; Al193 2.36 0.16 17.50; F194 1.02 0.00 16.41; F195 2.08 -0.38 19.04; N197 2.91 -2.16 17.35; N198 3.89 -3.02 16.67; H199 2.98 -2.34 18.35; H200 1.98 -2.51 17.08; H201 4.84 -2.71 16.93; H202 3.78 -3.99 17.01; N203 2.20 2.10 17.85; N204 2.29 2.43 19.26; H205 2.99 2.58 17.40; H206 1.37 2.54 17.43; H207 1.96 3.38 19.37; H208 1.65 1.82 19.75"}, {"state": "N₂H₄", "formula": "N₂H₄", "other_starts_relaxed_by_dft_lie_higher_by_eV": [0.12], "bader_charges_e": {"N1": -0.69}}, {"state": "the surface without its Al atom and 3 F", "formula": "Al₄₈F₁₄₄", "bonded_neighbours_Å": {"F180": "Al35 1.66", "F192": "Al45 1.66", "Al45": "F192 1.66, F173 1.84, F169 1.84, F182 1.85, F174 1.86, F168 1.90", "Al34": "F150 1.73, F173 1.76, F149 1.76, F148 1.76, F152 1.76", "Al47": "F146 1.73, F65 1.75, F169 1.76, F145 1.76, F175 1.76", "F182": "Al16 1.76, Al45 1.85", "Al16": "F101 1.73, F102 1.75, F100 1.76, F182 1.76, F103 1.76"}, "gap_eV": {"r²SCAN+rVV10": 6.76, "HSE06-D3(BJ)": 8.2}, "dipole_e_Å": 0.0, "positions_Å": "Al16 -2.95 3.88 14.53; Al34 3.98 3.88 14.53; Al45 0.55 3.86 14.92; Al47 0.38 0.41 14.53; F180 3.59 0.81 16.50; F182 -1.21 4.09 14.41; F192 0.24 4.27 16.49"}, {"state": "AlF₃(N₂H₄)₂", "formula": "AlN₄H₈F₃", "bonded_neighbours_Å": {"Al1": "F4 1.69, F3 1.69, F2 1.70, N5 2.03, N11 2.06"}, "bader_charges_e": {"Al1": 2.6, "F2": -0.89, "F3": -0.89, "F4": -0.89, "N5": -0.84, "N11": -0.83}, "homo_lumo_gap_eV": {"r²SCAN+rVV10": 5.85, "HSE06-D3(BJ)": 6.43}, "positions_Å": "Al1 8.06 10.10 8.36; F2 8.03 9.86 6.67; F3 6.67 10.59 9.19; F4 9.51 9.86 9.19; N5 8.60 12.03 8.04; N6 9.88 12.17 7.32; H7 8.70 12.56 8.90; H8 7.92 12.56 7.49; H9 10.51 11.59 7.88; H10 9.73 11.62 6.48; N11 7.49 8.14 8.64; N12 7.96 7.23 7.63; H13 6.47 8.15 8.73; H14 7.87 7.83 9.53; H15 7.96 7.76 6.76; H16 7.30 6.46 7.53"}, {"state": "AlF₃", "formula": "AlF₃", "bonded_neighbours_Å": {"Al1": "F4 1.63, F3 1.63, F2 1.63"}, "bader_charges_e": {"Al1": 2.6, "F4": -0.87}}]}, "run_times": ["r²SCAN+rVV10 relaxation in our DFT code, with the learned potential PET-MAD choosing the steps, 11 runs (192 to 208 atoms): 95 to 434 s each on 16 vCPUs (AMD EPYC, Intel Xeon).", "r²SCAN+rVV10 single point in our DFT code, with a search for lower electronic states, 11 runs (192 to 208 atoms): 101 to 462 s each on 16 vCPUs (AMD EPYC, Intel Xeon, Intel Xeon 6975P-C).", "search for low forms with the learned potential PET-MAD and D3(BJ), 7 runs (192 to 208 atoms): 2,907 to 7,269 s each on 16 vCPUs (AMD EPYC, Intel Xeon).", "search for low forms with the learned potential PET-MAD and D3(BJ) (196 atoms): 4,768 s on 32 vCPUs (AMD EPYC).", "rev-vdW-DF2 single point in our DFT code, with a search for lower electronic states, 5 runs (192 to 208 atoms): 75 to 186 s each on 16 vCPUs (AMD EPYC, Intel Xeon).", "RPBE single point in our DFT code, with a search for lower electronic states, 5 runs (192 to 208 atoms): 63 to 229 s each on 16 vCPUs (AMD EPYC, Intel Xeon).", "HSE06-D3(BJ) single point in our DFT code, with a search for lower electronic states (196 atoms): 17 s on one H200.", "ωB97M-V single point in our DFT code, with a search for lower electronic states (196 atoms): 52 s on one H200.", "HSE06-D3(BJ) single point in our DFT code, with a search for lower electronic states, 2 runs (202 to 208 atoms): 21 to 24 s each on one H100.", "ωB97M-V single point in our DFT code, with a search for lower electronic states, 2 runs (202 to 208 atoms): 53 to 58 s each on one H100.", "search for a molecule's low forms with the learned potential OrbMol-v2, 3 runs (4 to 16 atoms): 19 to 56 s each on 8 vCPUs (AMD EPYC, Intel Xeon).", "r²SCAN+rVV10 relaxation of a molecule in our DFT code, with the learned potential OrbMol-v2 choosing the steps, 4 runs (4 to 16 atoms): 13 to 45 s each on 16 vCPUs (AMD EPYC).", "r²SCAN+rVV10 single point of a molecule in our DFT code, with a search for lower electronic states, 4 runs (4 to 16 atoms): 27 to 52 s each on 8 vCPUs (AMD EPYC).", "rev-vdW-DF2 single point of a molecule in our DFT code, with a search for lower electronic states, 3 runs (4 to 16 atoms): 18 to 68 s each on 8 vCPUs (AMD EPYC, Intel Xeon).", "RPBE single point of a molecule in our DFT code, with a search for lower electronic states, 3 runs (4 to 16 atoms): 10 to 28 s each on 8 vCPUs (AMD EPYC).", "HSE06-D3(BJ) single point of a molecule in our DFT code, with a search for lower electronic states, 2 runs (4 to 6 atoms): 20 to 21 s each on 8 vCPUs (AMD EPYC).", "ωB97M-V single point of a molecule in our DFT code, with a search for lower electronic states, 2 runs (4 to 6 atoms): 63 to 74 s each on 8 vCPUs (AMD EPYC).", "HSE06-D3(BJ) single point in our DFT code, with a search for lower electronic states, 2 runs (192 atoms): 418 to 428 s each on 16 vCPUs (AMD EPYC).", "ωB97M-V single point in our DFT code, with a search for lower electronic states, 2 runs (192 atoms): 1,727 to 2,219 s each on 16 vCPUs (AMD EPYC).", "HSE06-D3(BJ) single point of a molecule in our DFT code, with a search for lower electronic states (16 atoms): 10 s on one H100.", "ωB97M-V single point of a molecule in our DFT code, with a search for lower electronic states (16 atoms): 17 s on one H100.", "r²SCAN+rVV10 single point of the bulk crystal in our DFT code, with a search for lower electronic states (8 atoms): 4 s on 16 vCPUs (AMD EPYC).", "rev-vdW-DF2 single point of the bulk crystal in our DFT code, with a search for lower electronic states (8 atoms): 4 s on 16 vCPUs (AMD EPYC).", "RPBE single point of the bulk crystal in our DFT code, with a search for lower electronic states (8 atoms): 3 s on 16 vCPUs (AMD EPYC).", "HSE06-D3(BJ) single point of the bulk crystal in our DFT code, with a search for lower electronic states (8 atoms): 42 s on 16 vCPUs (AMD EPYC).", "ωB97M-V single point of the bulk crystal in our DFT code, with a search for lower electronic states (8 atoms): 23 s on one H200."]}